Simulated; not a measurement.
{"series": "Loss of Cl from SiClₙF₄₋ₙ as a radical, in the gas", "what_changes": "the number of Cl ligands, n", "about": "These values are gathered from the members' own records, and the series may have further members that aren't given here. A pair of members is compared in the methods that have both. The methods disagree on it if two put it in opposite orders, each by more than any stated margin, and it's otherwise too close to tell if one is within that margin. Signs are counted likewise. A percentage is null where the mean size is within the margin. Agreement between methods doesn't show that they're right.", "quantities": [{"quantity": "the reaction's enthalpy at 298 K, in kJ/mol", "methods_and_checks": ["Single points, in Gaussian bases, on PBE0-D3(BJ) structures, with shared vibrational and spin–orbit terms. CCSD(T) is in a triple-zeta basis, with MP2's correction to quadruple zeta. A member may never have been made. The check that follows covers only the members that are marked as within it. On 36 measured main-group bond enthalpies (nearly all to H, halogens or alkyls, and none of them to Ga or In), ωB97M-V is off by a mean of 10 kJ/mol (3.1%), and passes the marks that were set beforehand."], "members": [{"member": "SiF3Cl", "note": "It's within the check.", "ωB97M-V": 497.4, "PBE0-D3(BJ)": 478.7, "r²SCAN-D4": 480.1, "ωB97M(2)": 489.2, "CCSD(T)": 488.2}, {"member": "SiF2Cl2", "note": "It's within the check.", "ωB97M-V": 486.7, "PBE0-D3(BJ)": 468.2, "r²SCAN-D4": 468.6, "ωB97M(2)": 480.6, "CCSD(T)": 477.7}, {"member": "SiFCl3", "note": "It's within the check.", "ωB97M-V": 475.1, "PBE0-D3(BJ)": 456.5, "r²SCAN-D4": 455.9, "ωB97M(2)": 470.2, "CCSD(T)": 465.7}, {"member": "SiCl4", "note": "It's within the check.", "ωB97M-V": 462.3, "PBE0-D3(BJ)": 443.7, "r²SCAN-D4": 441.7, "ωB97M(2)": 458.3, "CCSD(T)": 452.2}], "agreement": {"margin": 4.0, "all methods": {"on_each_member's_sign": {"agree": 4, "disagree": 0}, "on_each_pair's_order": {"agree": 6, "disagree": 0}}, "PBE0-D3(BJ) against ωB97M-V": {"on_each_member's_sign": {"agree": 4, "disagree": 0}, "on_each_pair's_order": {"agree": 6, "disagree": 0}, "mean_difference": -18.6, "mean_absolute_difference_as_percent_of_the_mean_size": 3.9, "mean_absolute_difference_in_changes_between_members_as_percent_of_their_mean_size": 0.5}, "r²SCAN-D4 against ωB97M-V": {"on_each_member's_sign": {"agree": 4, "disagree": 0}, "on_each_pair's_order": {"agree": 6, "disagree": 0}, "mean_difference": -18.8, "mean_absolute_difference_as_percent_of_the_mean_size": 3.9, "mean_absolute_difference_in_changes_between_members_as_percent_of_their_mean_size": 9.4}, "ωB97M(2) against ωB97M-V": {"on_each_member's_sign": {"agree": 4, "disagree": 0}, "on_each_pair's_order": {"agree": 6, "disagree": 0}, "mean_difference": -5.8, "mean_absolute_difference_as_percent_of_the_mean_size": 1.2, "mean_absolute_difference_in_changes_between_members_as_percent_of_their_mean_size": 11.8}, "CCSD(T) against ωB97M-V": {"on_each_member's_sign": {"agree": 4, "disagree": 0}, "on_each_pair's_order": {"agree": 6, "disagree": 0}, "mean_difference": -9.43, "mean_absolute_difference_as_percent_of_the_mean_size": 2.0, "mean_absolute_difference_in_changes_between_members_as_percent_of_their_mean_size": 3.0}}}, {"quantity": "the length of the bond that breaks, in Å", "methods_and_checks": ["Relaxed in PBE0-D3(BJ), in the DFT code. On 33 measured gas-phase bond lengths, PBE0-D3(BJ) is off by a mean of 0.009 Å (0.5%), and passes the marks that were set beforehand."], "members": [{"member": "SiF3Cl", "PBE0-D3(BJ)": 2.0}, {"member": "SiF2Cl2", "PBE0-D3(BJ)": 2.007}, {"member": "SiFCl3", "PBE0-D3(BJ)": 2.015}, {"member": "SiCl4", "PBE0-D3(BJ)": 2.022}]}]}